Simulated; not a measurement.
{"material": "amorphous SiO₂/largely crystalline HfO₂ with an oxide layer of 75% Tc and 25% Ba", "family": "dipole layers between amorphous silica and largely crystalline hafnia", "design": {"dopant": "Tc", "codopant": "Ba", "share": 25}, "added_cations_1e14_per_cm2": {"Ba": 1.81, "Tc": 5.44}, "method": "Learned potentials made this structure. NEP89 quenched the two films, and PET-MAD relaxed them, and then, with every mass set to 25 u, melted the middle of the stack at 5000 K, held it at 3200 K for 4.5 ps, cooled it to 1400 K in 9 ps and then to 100 K, and relaxed it. r²SCAN at 500 eV (PAW, Γ point, dipole correction) then relaxed it for up to 12 steps, towards 0.12 eV/Å. Atoms tagged 0 stayed where the potentials put them, and those tagged 2 moved as one body. The undoped stacks' and crystalline oxides' values were calculated beforehand in the DFT code, with the same PAW files. A threshold shift is the vacuum step of a blank, which is the same stack with a layer of HfO₂, less this stack's. In trials with Tc alone, no chain of bonds joined the silica to the hafnia in 8 of 11 cells. The shift of such a cell is that of two separate faces with the oxide between them, and not of a bonded gate stack.", "check_against_measurements": "This method missed its check: for six elements, differences between mean shifts were 0.32 V off, where 0.25 was allowed and predicting no change gives 0.44. That supports a large change's direction, and not its size. The other quantities are unchecked. No measured shift was compared for Ba. No measured shift was compared for Tc.", "limits": "There is no silicon channel, gate metal or fixed charge, and the layer was put at the interface by hand. The potentials have no explicit long-range electrostatics. PET-MAD's energies favour large dipoles more than r²SCAN's do, so it probably exaggerates differences between layers. The slab's free faces can set its gap. The melt's height is fixed by an assumed volume for each oxide, which the added thickness mostly repeats.", "note": "This is one small glass. Its step scatters from glass to glass by 0.6 to 1.2 V, depending on the layer, so only the mean of many is a prediction. A state's shares are as the DFT code divides it among the atoms, and another division would give other shares.", "zero_of_the_shifts": "The blank only adds HfO₂ to HfO₂, which should shift nothing, yet its vacuum step lies 0.26 ± 0.05 V from that of the stack with no layer, for an unknown cause. So the zero of these shifts is unsure by about that much, and those from the blank were mostly more negative than the measured ones.", "left_out_of_the_mean_because": "the gap was under 0.2 eV", "r2SCAN": {"vacuum_step_hafnia_less_silica_eV": -0.469, "slab_gap_eV": 0.051, "highest_filled_state_shares": {"O": 0.96, "Si": 0.0, "Hf": 0.04, "Tc": 0.0, "Ba": 0.0}, "lowest_empty_state_shares": {"O": 0.5, "Si": 0.0, "Hf": 0.01, "Tc": 0.49, "Ba": 0.0}, "threshold_shift_V": -0.482, "largest_force_left_eV_per_angstrom": 0.104, "dopants": {"Ba": {"effective_coordination_number": 6.03, "oxygen_bond_angstrom": 2.752, "share_of_its_oxygens_on_Si": 0.62, "share_of_its_oxygens_on_Hf": 0.38}, "Tc": {"effective_coordination_number": 3.93, "oxygen_bond_angstrom": 1.732, "share_of_its_oxygens_on_Si": 0.08, "share_of_its_oxygens_on_Hf": 0.46}}, "Si_O_Si_bridges": 44, "oxygens_on_one_Si": 8, "O_O_bonds": 0}, "structure_from_the_learned_potentials": {"cell_angstrom": [10.5, 10.5, 32.0], "elements": "O O O O Si O O Si O O O Si O O Si O O Si O O O O O O O O O O Si O Si O Si O O Si O Si O O O O Si O Si O O Si O O Si Si Si O O Si O O O O O Si Si O Si Si O Si Si Si O O O O O O O O O O Hf Hf Hf Hf Hf O Hf O O Hf Hf O O O O O O O O Hf O O O Hf Hf O Hf O O Hf Hf O Hf O O Hf O O O O O O Hf O O Hf Hf Hf O O Hf Hf Hf O Hf O O O O O O O O O O O O Tc Ba Tc Tc O O O O O O O O O O Tc O Tc O O O O Tc O O O O Ba O", "tags": "0100001010110000100011001011011001110111011010101010100011111110001101102121212122212111221212222211221212211112222121111221121121112222111112211111111111111111111111111111111", "positions_angstrom": [[1.927, 1.31, 7.813], [7.675, 9.312, 12.585], [3.949, 4.829, 6.042], [0.362, 1.265, 5.692], [1.901, 1.433, 6.18], [4.692, 8.739, 5.558], [7.822, 7.016, 11.52], [2.369, 4.428, 6.172], [9.3, 2.69, 14.067], [0.579, 6.617, 7.616], [0.881, 6.148, 12.158], [6.662, 5.89, 11.773], [9.398, 4.539, 7.393], [5.057, 4.369, 8.243], [8.849, 8.543, 6.238], [2.846, 0.21, 5.666], [0.792, 1.447, 12.577], [0.757, 1.27, 8.93], [10.086, 7.746, 5.517], [2.122, 8.178, 6.037], [8.672, 1.149, 12.1], [10.179, 8.376, 12.132], [7.41, 8.107, 5.605], [7.438, 3.297, 8.618], [5.265, 2.695, 10.202], [5.612, 6.641, 6.852], [4.792, 8.125, 9.93], [2.545, 7.868, 11.327], [5.364, 5.053, 6.812], [2.49, 5.578, 14.266], [2.308, 2.074, 12.412], [6.166, 9.104, 7.676], [8.04, 3.655, 7.141], [2.969, 2.181, 13.873], [0.338, 4.914, 9.74], [9.895, 8.837, 9.144], [9.86, 1.13, 8.125], [9.807, 2.165, 12.656], [3.385, 1.313, 11.415], [0.876, 2.387, 9.987], [2.357, 2.89, 5.619], [8.65, 9.149, 10.151], [8.622, 8.427, 11.601], [6.804, 4.389, 6.331], [0.694, 3.773, 10.833], [1.598, 4.3, 7.628], [4.632, 8.904, 12.643], [5.981, 8.136, 6.368], [6.037, 0.913, 11.877], [1.528, 5.65, 5.417], [4.9, 1.214, 10.765], [9.491, 1.085, 6.538], [6.093, 3.819, 9.399], [8.904, 10.156, 6.086], [3.611, 9.394, 7.864], [0.962, 7.053, 6.099], [8.24, 6.532, 15.512], [0.548, 10.076, 9.326], [0.275, 7.623, 9.84], [2.046, 3.607, 11.767], [6.595, 4.929, 10.46], [7.344, 0.42, 12.67], [4.232, 7.907, 11.49], [8.875, 8.168, 7.812], [4.966, 9.235, 8.755], [0.256, 5.11, 8.131], [5.094, 6.48, 11.916], [1.092, 6.063, 13.787], [3.306, 9.262, 6.264], [0.928, 7.568, 11.337], [5.06, 0.161, 9.56], [8.444, 2.309, 6.318], [2.507, 6.593, 26.521], [2.482, 5.269, 22.924], [2.503, 1.344, 26.524], [4.276, 6.269, 20.787], [6.004, 9.034, 26.579], [3.375, 0.706, 20.455], [4.252, 1.384, 24.569], [9.878, 7.71, 22.329], [9.505, 5.222, 25.049], [4.255, 2.637, 26.153], [0.756, 7.886, 26.151], [10.306, 2.424, 17.363], [7.754, 7.886, 26.151], [10.182, 5.491, 14.404], [7.708, 10.226, 21.78], [6.762, 3.439, 20.568], [7.754, 1.386, 24.568], [0.755, 2.636, 26.152], [0.677, 6.103, 22.328], [2.505, 9.034, 26.583], [0.071, 6.616, 17.05], [0.756, 4.108, 24.763], [0.751, 1.385, 24.567], [2.505, 3.785, 26.581], [9.504, 6.59, 26.521], [7.752, 6.636, 24.566], [2.941, 4.116, 19.93], [0.709, 9.399, 22.401], [6.003, 6.593, 26.521], [9.505, 3.782, 26.574], [3.04, 6.192, 18.112], [2.507, 10.472, 25.054], [8.412, 4.307, 14.79], [6.004, 1.344, 26.524], [6.005, 5.222, 25.05], [0.472, 4.379, 18.367], [9.412, 5.308, 22.932], [2.68, 7.179, 20.107], [4.068, 1.074, 22.252], [7.754, 9.359, 24.763], [6.005, 10.473, 25.053], [9.505, 9.03, 26.574], [6.005, 3.784, 26.578], [7.924, 6.673, 22.531], [4.253, 6.634, 24.564], [8.895, 2.822, 19.083], [7.24, 8.38, 21.837], [6.897, 10.031, 16.912], [0.481, 3.837, 21.364], [4.254, 4.107, 24.764], [4.254, 7.884, 26.151], [6.177, 5.472, 22.888], [2.603, 8.776, 19.016], [7.755, 2.637, 26.152], [6.753, 1.394, 16.011], [4.341, 4.942, 22.235], [4.255, 9.357, 24.764], [7.708, 5.129, 18.164], [1.893, 0.087, 19.265], [8.64, 10.134, 17.977], [9.506, 10.472, 25.051], [0.759, 9.358, 24.765], [2.505, 5.222, 25.051], [7.754, 4.109, 24.762], [5.931, 0.312, 22.574], [8.01, 0.004, 19.836], [0.592, 10.089, 20.636], [4.277, 3.001, 22.042], [5.306, 4.58, 18.586], [9.505, 1.34, 26.524], [0.754, 6.633, 24.567], [1.935, 7.814, 21.884], [7.905, 6.051, 20.538], [8.638, 1.365, 16.825], [2.442, 10.492, 22.947], [1.268, 3.862, 19.837], [4.546, 4.262, 13.913], [7.283, 3.457, 18.988], [7.585, 6.758, 18.965], [0.754, 7.599, 14.521], [7.017, 0.56, 14.237], [1.336, 2.137, 15.984], [2.88, 0.717, 17.413], [5.092, 6.012, 16.172], [6.039, 7.337, 18.722], [8.737, 7.985, 18.537], [9.878, 3.514, 11.722], [9.407, 10.356, 22.86], [1.184, 2.186, 19.227], [2.854, 1.179, 15.731], [9.416, 8.859, 16.082], [9.876, 7.241, 15.679], [1.093, 5.968, 20.307], [0.073, 0.312, 18.006], [3.489, 3.822, 16.65], [2.472, 10.244, 14.978], [4.219, 5.162, 17.397], [6.771, 3.328, 15.389], [7.031, 5.119, 13.152], [6.431, 2.28, 18.06], [9.327, 3.859, 16.465], [5.965, 8.453, 14.695], [4.637, 1.402, 15.678]]}, "structure_after_r2SCAN": {"cell_angstrom": [10.5, 10.5, 32.0], "elements": "O O O O Si O O Si O O O Si O O Si O O Si O O O O O O O O O O Si O Si O Si O O Si O Si O O O O Si O Si O O Si O O Si Si Si O O Si O O O O O Si Si O Si Si O Si Si Si O O O O O O O O O O Hf Hf Hf Hf Hf O Hf O O Hf Hf O O O O O O O O Hf O O O Hf Hf O Hf O O Hf Hf O Hf O O Hf O O O O O O Hf O O Hf Hf Hf O O Hf Hf Hf O Hf O O O O O O O O O O O O Tc Ba Tc Tc O O O O O O O O O O Tc O Tc O O O O Tc O O O O Ba O", "tags": "0100001010110000100011001011011001110111011010101010100011111110001101102121212122212111221212222211221212211112222121111221121121112222111112211111111111111111111111111111111", "positions_angstrom": [[1.927, 1.31, 7.813], [7.655, 9.407, 12.604], [3.949, 4.829, 6.042], [0.362, 1.265, 5.692], [1.901, 1.433, 6.18], [4.692, 8.739, 5.558], [7.739, 7.11, 11.52], [2.369, 4.428, 6.172], [9.194, 2.824, 14.036], [0.579, 6.617, 7.616], [0.857, 6.247, 12.188], [6.588, 5.965, 11.705], [9.398, 4.539, 7.393], [5.057, 4.369, 8.243], [8.849, 8.543, 6.238], [2.846, 0.21, 5.666], [0.728, 1.541, 12.584], [0.757, 1.27, 8.93], [10.086, 7.746, 5.517], [2.122, 8.178, 6.037], [8.618, 1.242, 12.088], [10.124, 8.45, 12.119], [7.41, 8.107, 5.605], [7.438, 3.297, 8.618], [5.27, 2.721, 10.204], [5.612, 6.641, 6.852], [4.781, 8.126, 9.916], [2.496, 7.94, 11.291], [5.364, 5.053, 6.812], [2.291, 5.63, 14.383], [2.253, 2.14, 12.388], [6.166, 9.104, 7.676], [8.04, 3.655, 7.141], [2.876, 2.308, 13.857], [0.336, 4.95, 9.736], [9.858, 8.863, 9.141], [9.86, 1.13, 8.125], [9.744, 2.261, 12.652], [3.346, 1.376, 11.41], [0.85, 2.401, 9.978], [2.357, 2.89, 5.619], [8.606, 9.208, 10.134], [8.565, 8.508, 11.593], [6.804, 4.389, 6.331], [0.668, 3.796, 10.804], [1.598, 4.3, 7.628], [4.577, 8.967, 12.596], [5.981, 8.136, 6.368], [5.982, 0.944, 11.876], [1.528, 5.65, 5.417], [4.862, 1.244, 10.752], [9.491, 1.085, 6.538], [6.094, 3.836, 9.388], [8.904, 10.156, 6.086], [3.611, 9.394, 7.864], [0.962, 7.053, 6.099], [7.979, 6.704, 15.306], [0.533, 10.082, 9.337], [0.213, 7.643, 9.846], [2.019, 3.67, 11.733], [6.564, 5.014, 10.39], [7.301, 0.508, 12.666], [4.174, 7.957, 11.458], [8.875, 8.168, 7.812], [4.966, 9.235, 8.755], [0.256, 5.11, 8.131], [5.015, 6.522, 11.886], [0.95, 6.192, 13.826], [3.306, 9.262, 6.264], [0.88, 7.637, 11.333], [5.024, 0.168, 9.567], [8.444, 2.309, 6.318], [2.02, 6.88, 26.451], [1.992, 5.531, 22.857], [2.016, 1.631, 26.454], [3.823, 6.533, 20.731], [5.518, 9.32, 26.509], [2.988, 0.98, 20.405], [3.765, 1.67, 24.499], [9.4, 8.001, 22.282], [9.018, 5.509, 24.979], [3.768, 2.924, 26.084], [0.269, 8.172, 26.081], [10.074, 2.681, 17.281], [7.267, 8.173, 26.081], [9.973, 5.686, 14.327], [7.242, 10.503, 21.737], [6.266, 3.655, 20.458], [7.267, 1.673, 24.499], [0.268, 2.922, 26.082], [0.198, 6.408, 22.311], [2.018, 9.321, 26.513], [-0.336, 6.829, 17.004], [0.27, 4.394, 24.693], [0.264, 1.672, 24.497], [2.018, 4.072, 26.511], [9.017, 6.877, 26.451], [7.265, 6.923, 24.496], [2.556, 4.344, 20.011], [0.245, 9.709, 22.331], [5.516, 6.88, 26.451], [9.018, 4.068, 26.504], [2.671, 6.409, 18.032], [2.02, 10.759, 24.984], [8.232, 4.456, 14.669], [5.518, 1.631, 26.454], [5.518, 5.509, 24.98], [0.139, 4.607, 18.308], [8.923, 5.584, 22.84], [2.218, 7.429, 20.097], [3.627, 1.348, 22.227], [7.268, 9.646, 24.693], [5.518, 10.76, 24.984], [9.018, 9.317, 26.505], [5.518, 4.071, 26.508], [7.445, 6.964, 22.492], [3.766, 6.921, 24.494], [8.389, 3.3, 18.924], [6.814, 8.644, 21.654], [6.655, 10.242, 16.877], [0.039, 3.946, 21.285], [3.768, 4.394, 24.694], [3.768, 8.171, 26.081], [5.713, 5.777, 22.802], [2.204, 8.994, 18.962], [7.268, 2.924, 26.082], [6.507, 1.588, 15.939], [3.863, 5.212, 22.209], [3.768, 9.644, 24.695], [7.34, 5.537, 17.928], [1.537, 0.317, 19.222], [8.338, 10.425, 18.003], [9.02, 10.759, 24.982], [0.272, 9.645, 24.695], [2.018, 5.509, 24.981], [7.267, 4.396, 24.692], [5.467, 0.547, 22.545], [7.638, 0.339, 19.8], [0.167, 10.365, 20.544], [3.912, 3.271, 22.02], [5.002, 4.938, 18.53], [9.018, 1.627, 26.454], [0.267, 6.92, 24.497], [1.454, 8.092, 21.831], [7.554, 6.303, 20.443], [8.298, 1.685, 16.919], [1.963, 10.782, 22.876], [0.886, 4.091, 19.816], [4.391, 4.433, 13.823], [6.76, 3.796, 18.877], [7.247, 7.023, 18.905], [0.644, 7.713, 14.567], [6.947, 0.711, 14.224], [1.12, 2.315, 15.91], [2.598, 0.835, 17.357], [4.738, 6.307, 16.088], [5.729, 7.688, 18.744], [8.399, 8.243, 18.49], [9.846, 3.583, 11.692], [8.936, 10.632, 22.787], [0.854, 2.429, 19.096], [2.622, 1.32, 15.693], [9.122, 9.044, 15.885], [9.612, 7.426, 15.557], [0.654, 6.16, 20.286], [-0.229, 0.55, 17.894], [3.25, 4.042, 16.603], [2.242, 10.402, 14.912], [3.876, 5.446, 17.3], [6.561, 3.513, 15.322], [6.931, 5.145, 13.054], [6.007, 2.544, 17.992], [9.106, 4.106, 16.377], [5.874, 8.62, 14.697], [4.419, 1.535, 15.691]]}, "run_times": ["melt and quench of 2 cells with the learned potential PET-MAD, 64 runs (175 atoms): 2,248 to 10,662 s each on 4 vCPUs (AMD EPYC, Intel Xeon).", "r²SCAN relaxation, 127 runs (175 atoms): 218 to 2,602 s each on 16 vCPUs (AMD EPYC, Intel Xeon).", "HSE06 single point, 2 runs (175 atoms): 895 to 1,028 s each on 16 vCPUs (AMD EPYC)."]}